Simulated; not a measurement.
{"formula": "Ba2SmCu3O6", "space_group": "P4/mmm", "property": "relaxed structure and formation energy", "method": {"name": "r²SCAN", "program": "our DFT code", "known_error": "On compounds of trivalent lanthanides with 4f in the core in our tests, it missed measured volumes by 1.5% and five formation enthalpies by 0.1 eV per atom on average. Its competing phases and elements may have used any of our builds. Put on one zero, their energies agreed within 0.13 meV per atom in nine of ten, but about one magnetic run in fifty ended in another state."}, "notes": ["A learned potential took the relaxation's first steps, and DFT finished it. No distortion of lower symmetry was looked for, except any that an order of spins or orbitals brings, so the crystal may be unstable against one.", "The hull is built from a list of measured and predicted phases of these elements, in the same method. Most of those were relaxed by a learned potential and then loosely by DFT, which in a few left the potential's cell as it was.", "A label such as Cu1 counts that element's sites, in the structure's order.", "The formation energy is relative to bcc Ba, rhombohedral Sm, fcc Cu and O₂ molecules.", "Our list of phases has no other structure of this formula, so none was compared.", "Sm is calculated as trivalent, with its 4f electrons held in the core, so their moment and levels are left out. Its PAW file is pslibrary's, regenerated with an added f projector that was set by agreement with VASP.", "Its gap is called direct or indirect in the zone of the magnetic cell, which is twice as large as the crystal's primitive cell and folds its bands.", "r²SCAN can choose the wrong magnetic order, or give one to a crystal that really has none."], "caution": "Some of these results are doubtful; see the notes after them.", "structure": {"cell": {"a": 3.871, "c": 11.91}, "sites": [["Ba", "2g", 0, 0, 0.3079], ["Sm", "1a", 0, 0, 0], ["Cu", "1d", 0.5, 0.5, 0.5], ["Cu", "2h", 0.5, 0.5, 0.1403], ["O", "2h", 0.5, 0.5, 0.3491], ["O", "4i", 0, 0.5, 0.1254]], "relaxed_in": "r²SCAN", "before_relaxation": {"source": "a calculated one from the Materials Project", "space_group": "P4/mmm", "cell": {"a": 3.909, "c": 12.16}, "sites": [["Ba", "2g", 0, 0, 0.3049], ["Sm", "1a", 0, 0, 0], ["Cu", "1d", 0.5, 0.5, 0.5], ["Cu", "2h", 0.5, 0.5, 0.1375], ["O", "2h", 0.5, 0.5, 0.3513], ["O", "4i", 0, 0.5, 0.1246]]}}, "values": {"formation_energy_eV_per_atom": -2.115, "energy_above_hull_meV_per_atom": 0, "band_gap_eV": 0.08, "gap_is_direct": false, "least_direct_gap_eV": 0.51, "density_g_per_cm3": 6.62, "volume_Å3_per_atom": 14.88, "magnetic_order_without_4f_moments": "antiferromagnetic", "kind_of_order_is_decided_in_this_method": true, "net_moment_without_4f_moments_μB_per_formula_unit": 0.0, "dimensions_of_bonding": 3, "is_polar": false, "nearest_neighbours_Å": {"Cu–O": 1.8, "Sm–O": 2.44, "Ba–O": 2.78}, "neighbours": {"Ba": "8 O (4 at 2.78 and 4 at 2.91 Å)", "Sm": "8 O at 2.44 Å [SmO₈ cube]", "Cu1": "2 O at 1.80 Å (180° apart)", "Cu2": "5 O (4 at 1.94 and 1 at 2.49 Å) [CuO₅ square pyramid]", "O1": "2 Cu at 1.80 and 2.49 Å (180° apart) and 4 Ba at 2.78 Å", "O2": "2 Cu at 1.94 Å (169° apart), 2 Sm at 2.44 Å and 2 Ba at 2.91 Å"}, "shortest_distances_of_other_pairs_Å": {"Sm–Cu": 3.21, "Cu–Cu": 3.34, "Ba–Cu": 3.39, "Ba–Sm": 3.67, "Ba–Ba": 3.87, "Sm–Sm": 3.87}, "lowest_mixture_of_other_formulas": [{"formula": "BaSm2CuO5", "space_group": "Pnma", "share_of_atoms": 0.3, "formation_energy_eV_per_atom": -2.918, "structure_is_from": "the Materials Project"}, {"formula": "BaCu2O2", "space_group": "I4_1/amd", "share_of_atoms": 0.25, "formation_energy_eV_per_atom": -1.495, "structure_is_from": "the Materials Project"}, {"formula": "Ba2SmCu4O8", "space_group": "Cmmm", "share_of_atoms": 0.25, "formation_energy_eV_per_atom": -1.886, "structure_is_from": "the Materials Project"}, {"formula": "BaCuO2", "space_group": "Cmcm", "share_of_atoms": 0.2, "formation_energy_eV_per_atom": -1.864, "structure_is_from": "the Materials Project"}], "energy_above_that_mixture_meV_per_atom": -22}, "notes_on_the_results": {"notes": ["Through its 8 O, Ba shares faces with 4 Ba, 1 Sm and 4 Cu, and corners with 4 Ba, 4 Sm and 4 Cu. Through its 8 O, Sm shares faces with 2 Ba, edges with 4 Sm and 8 Cu, and corners with 8 Ba. Through its 2 O, Cu1 shares corners with 8 Ba and 2 Cu (Cu–O–Cu 180°). Through its 5 O, Cu2 shares faces with 4 Ba, edges with 4 Sm, and corners with 5 Cu (Cu–O–Cu 169 to 180°).", "The relaxed crystal is itself among the listed phases, one from the Materials Project, and the Materials Project or the COD lists a sample in its space group.", "Holding 4f in the core leaves false steps in formation energy from one lanthanide to the next. In our tests against measurement, and relative to La₂O₃, the sesquioxides in plain r²SCAN are bound too weakly by 0.4 eV for each Pr, 0.25 for Nd and 0.1 for Sm, and too strongly by up to 0.1 for Tb to Er and 0.2 for Tm. Gd's and Lu's, with 4f in the valence, are 0.15 and 0.2 too weak on that scale. The steps are smaller in alloys. The energy above the hull mostly cancels these steps. r²SCAN binds monovalent Cu in oxides too weakly against divalent Cu and the metal, by about 0.1 eV for each Cu atom in our test against measurement. So it makes Cu₂O unstable against CuO and Cu, though the real one is stable. A frozen 4f shell overstates the lanthanides' contraction.", "Without a U, the gap in r²SCAN of a compound with moments on an open d shell can be several times too narrow."]}, "run_times": {"relaxation_and_ground_state": ["Our DFT code, r²SCAN single point, 13 runs: from 8 s (12 atoms, 50 k-points, spin-polarised) to 34 s (24 atoms, 72 k-points, spin-polarised, light settings) on 4 vCPUs (AMD EPYC), summing to 4.7 min.", "Our DFT code, r²SCAN single point, 6 runs (spin-polarised): from 16 s (12 atoms, 486 k-points) to 35 s (24 atoms, 72 k-points, light settings) on 16 vCPUs (AMD EPYC), summing to 2.1 min.", "Our DFT code, r²SCAN relaxation, 3 runs (spin-polarised, 6 steps): from 16 s (12 atoms, 196 k-points) to 51 s (24 atoms, 294 k-points) on 16 vCPUs (AMD EPYC), summing to 85 s.", "Our DFT code, r²SCAN single point with band energies, 2 runs (24 atoms, 294 k-points, spin-polarised): 29 s (bands at 7 k-points) and 41 s (bands at 73 k-points) on 16 vCPUs (AMD EPYC).", "Together these used 94 vCPU-minutes."]}}